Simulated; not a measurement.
{"formula": "Na3Sb", "space_group": "P6_3/mmc", "property": "the gap and the moments in a hybrid functional", "method": {"name": "a hybrid functional, starting from the crystal as relaxed in r²SCAN+rVV10", "program": "dft", "settings": {"hybrid": "B3LYP"}, "run_in": "B3LYP", "as_run": ["The DFT code calculated the crystal as relaxed in r²SCAN+rVV10, with no atom moved, in B3LYP, which has 20% exact exchange at every range, with parameters fitted to molecules."], "in_general": "Bands and any moments are made self-consistent in the hybrid from the ground state's magnetic order, with atoms held and without spin–orbit coupling. The less a crystal screens, the more exact exchange it needs. In our tests against 125 nonmagnetic solids' measured gaps, HSE06 was mostly nearer where PBE0 gave under 5 eV, which averaged 0.5 too wide. PBE0 was nearer above. Beyond 6.5 eV both fell short. The DFT code gives the levels and the moments, and our own scripts find the band edges among them."}, "notes": ["The DFT code calculated the crystal as relaxed in r²SCAN+rVV10, with no atom moved, in B3LYP, which has 20% exact exchange at every range, with parameters fitted to molecules."], "values": {"band_gap_by_B3LYP_in_eV": 1.49}, "structure": {"cell": {"a": 5.305, "c": 9.436}, "sites": [["Na", "2b", 0, 0, 0.25], ["Na", "4f", "1/3", "2/3", 0.5832], ["Sb", "2c", "1/3", "2/3", 0.25]], "relaxed_in": "r²SCAN+rVV10", "starting_structure": "a measured one from the Crystallography Open Database"}, "notes_on_the_results": {"notes": ["Band gap (B3LYP): 1.49 eV, direct, at Γ. r²SCAN+rVV10's own gap is 0.98 eV, and direct."]}, "run_times": {"this_calculation": ["B3LYP single point (8 atoms, 75 k-points): 9 s on 16 vCPUs (AMD EPYC).", "B3LYP single point with band energies (8 atoms, 75 k-points, bands at 3 k-points): 20 s on 16 vCPUs (Intel Xeon).", "Together these used 7.7 vCPU-minutes."]}}